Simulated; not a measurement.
{"formula": "Li4SnOsO6", "space_group": "C2", "property": "band gap", "method": {"name": "HSE06, without phonons or spin–orbit coupling", "program": "dft", "known_error": "In our one test on a magnet of a 4d or 5d metal HSE06's gap was about 2 eV wider than the measured one, and in 44 magnetic insulators of 3d metals it missed by 0.7 eV on average."}, "notes": ["HSE06 with spin–orbit coupling isn't set up here for magnets.", "Spin–orbit coupling, which is left out, may change this gap.", "The remaining notes are on the crystal's structure and ground state.", "r²SCAN can choose the wrong magnetic order, or give one to a crystal that really has none."], "caution": "Some of these results are doubtful; see the notes after them.", "values": {"band_gap_eV": 1.81, "gap_type": null, "least_direct_gap_eV": null, "band_gap_with_spin_orbit_eV": null}, "structure": {"cell": {"a": 5.286, "b": 9.094, "c": 5.136, "beta": 109.83}, "sites": [["Li", "2a", 0, 0, 0], ["Li", "2a", 0, 0.3166, 0], ["Li", "2a", 0, 0.6858, 0], ["Li", "2b", 0, 0.1657, 0.5], ["Sn", "2b", 0, 0.4978, 0.5], ["Os", "2b", 0, 0.8325, 0.5], ["O", "4c", 0.2291, 0.6682, 0.7358], ["O", "4c", 0.2459, 0.8375, 0.2659], ["O", "4c", 0.2448, 0.986, 0.7308]], "relaxed_in": "r²SCAN", "starting_structure": "a calculated one from the Open Quantum Materials Database"}, "ground_state": {"method": "r²SCAN", "program": "dft", "energy_above_hull_meV_per_atom": 67, "band_gap_eV": 0.56, "band_gap_with_spin_orbit_eV": null, "magnetic_order": "ferromagnetic", "kind_of_order_is_decided_in_this_method": false}, "notes_on_the_results": {"notes": ["Whether the gap is direct is left open, since the calculated cell, of 48 atoms, is nearly 4 copies of a smaller one, whose bands it folds together.", "HSE06 can hold up moments and open a false gap in a compound of a 4d or 5d metal that is really a metal, as many ruthenates and molybdates are.", "The remaining notes are on the crystal's structure and ground state.", "The magnetic order is undecided, since an order that lay near or below parallel spins in rougher runs has no final run on this structure.", "A distortion to a lower symmetry shifts atoms by up to 0.05 Å, which is averaged out in the structure that is given.", "The ground state leaves out spin–orbit coupling, which is strong on Os, and can change or remove the moments, and with them the order and any gap.", "By the formula's charges, its Os has four 5d electrons, and in an octahedron spin–orbit coupling usually leaves such an ion with no moment (J = 0). So the real crystal may well have no moments on Os, and no order of them. In our tests K₂OsBr₆ and Ba₂YIrO₆ kept their moments even with the coupling, though both are really non-magnetic (Warzanowski et al., doi:10.1103/PhysRevB.108.125120, 2023; and Hammerath et al., arXiv:1707.06027, 2017).", "The bands, in both functionals, are those of the cell of 48 atoms that gives the energy. It is made of copies or near copies of a smaller one, of 12 atoms, but a fresh r²SCAN run in that ended 4.4 meV per atom higher, with a gap of 0.25 eV on its own k-mesh. Such a difference can come from another state of the electrons, from a slight distortion that is lost, or from the k-mesh.", "A further r²SCAN start on the same structure and k-points, with the DFT code's light search for a lower state, ended at the same energy, as far as two builds can be compared. That search tries few states, and is no full test of this one's stability, so there may be a lower one, with other bands.", "The r²SCAN runs with spin–orbit coupling give no gap here, since they weren't set up from these bands."]}, "run_times": {"this_property": ["HSE06 single point with band energies (48 atoms, 18 k-points, bands at 8 k-points, spin-polarised): 14 min on 16 vCPUs (Intel Xeon).", "PBEsol+U single point, 2 runs (48 atoms, 9 k-points, spin-polarised): 21 to 34 s each on 16 vCPUs (Intel Xeon).", "PBEsol+U search for the lowest filling of the orbitals (48 atoms, 9 k-points, spin-polarised, light settings): 3.3 min on 16 vCPUs (Intel Xeon).", "HSE06 single point with band energies (48 atoms, 18 k-points, bands at 8 k-points, spin-polarised): 76 min on 16 vCPUs (Intel Xeon).", "Together these used 25 vCPU-hours."]}}